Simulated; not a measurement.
{"material": "amorphous Ga₄₀In₃₂Zn₂₈ oxide", "family": "amorphous oxide semiconductors", "design": {"base": "Zn", "second": "In", "second_percent": 32, "third": "Ga", "third_percent": 40, "fourth": null, "fourth_percent": 0}, "nominal_atomic_percent": {"Ga": 16.95, "In": 13.56, "O": 57.63, "Zn": 11.86}, "method": "One cell of this glass, which learned potentials quenched from the melt and DFT then relaxed. One cell's values scatter about the glass's. Springs kept the hot anions from pairing. So fast a quench leaves more disorder than a real glass has, and the composition may really crystallise or unmix. VASP then calculated the cells in r²SCAN+rVV10 at one k-point, without spin. A learned potential proposes how the ions follow a strain or a field, and directions in which it slides are pinned. That can leave one cell's modulus a fifth too high. The moduli are Voigt's averages, an upper bound. Neighbours are counted within 1.32 times the cation's usual distance to its three nearest anions, and their means are over the cations. The mean bond length averages each kind of bond's median. The formation energy is from the elements' crystals and molecules, with no correction. The electrons' responses are plain r²SCAN's. The spectrum is of independent electrons on a finer mesh, with the empty bands raised by HSE06's shift. Tauc's line is fitted where α is 30,000 to 200,000 per cm, and no gap is given where it ends well below the cells' lowest transitions. The index is at 633 nm, from ε∞ in a finite field, with that spectrum's dispersion.", "check_against_measurements": {"summary": "Against measurements on dense films and bulk glasses of oxides and oxynitrides, this method's mean error, and its root-mean-square error in a change, were: density 1% low and 5% (45 cases); Young's modulus 18% low and 21% (29 cases); index 1% high and 3% (34 cases); dielectric constant κ 3% low and 37% (76 cases); Tauc gap 13% low and 23% (31 cases, and 1 with no value). Over amorphous materials of all sorts, they were 1% high and 2% for 50 bond lengths, and 1% high and 13% for 53 coordination numbers. No formation energy or thermal conductivity was compared.", "properties": {"density": {"bar": "met", "least_change_taken_as_resolved": "12%"}, "Young's modulus": {"bar": "missed, with an error in a change of 21% (23% among films), against a bar of 11% and 64% for predicting no change", "least_change_taken_as_resolved": "26%"}, "refractive index": {"bar": "missed, with an error in a change of 4.1% among films, against a bar of 3.5% and 19% for predicting no change", "least_change_taken_as_resolved": "7%"}, "dielectric constant κ": {"bar": "missed, with an error in a change of 37% (45% among films), against a bar of 15% and 90% for predicting no change", "least_change_taken_as_resolved": "57%"}, "mean bond length": {"bar": "missed, with an error in a change of 2.7% among films, against a bar of 2% and 22% for predicting no change", "least_change_taken_as_resolved": "4%"}, "mean coordination number": {"bar": "missed, with an error in a change of 13% (15% among films), against a bar of 10% and 69% for predicting no change", "least_change_taken_as_resolved": "17%"}}}, "atoms_in_the_cell": {"Ga": 17, "In": 13, "O": 56, "Zn": 11}, "density_g_per_cm3": 5.88, "youngs_modulus_gpa": 114.632, "mean_coordination": 4.902, "mean_bond_length_angstrom": 2.021, "formation_energy_ev_per_atom": -1.817, "bulk_modulus_gpa": 101.492, "shear_modulus_gpa": 43.694, "failures": [], "structure_from_the_learned_potential": {"cubic_cell_side_angstrom": 10.697, "positions_angstrom": {"Ga": [[4.154, 0.254, 4.193], [10.446, 1.74, 3.941], [5.272, 2.378, 1.76], [4.613, 8.166, 5.453], [3.719, 6.672, 9.246], [9.915, 9.748, 3.23], [4.825, 2.232, 6.664], [1.558, 8.346, 0.915], [0.222, 1.875, 7.054], [0.623, 7.157, 9.047], [6.738, 8.673, 8.058], [2.879, 1.845, 9.557], [3.053, 4.302, 0.76], [8.245, 6.27, 8.917], [7.274, 6.446, 5.612], [4.436, 5.132, 6.097], [6.6, 10.407, 2.221]], "In": [[10.664, 4.224, 9.471], [7.723, 3.487, 7.042], [2.106, 0.851, 2.004], [8.922, 1.382, 1.277], [9.424, 6.937, 3.175], [7.245, 10.59, 5.579], [7.751, 0.846, 8.68], [2.355, 3.431, 4.353], [0.565, 0.122, 9.46], [10.062, 9.261, 6.322], [6.389, 7.165, 0.452], [4.484, 9.808, 10.11], [9.127, 8.629, 0.348]], "O": [[6.709, 1.325, 1.248], [3.2, 4.605, 2.585], [6.912, 2.687, 9.228], [1.145, 2.603, 8.505], [4.414, 9.084, 3.892], [9.477, 3.284, 0.422], [6.601, 1.672, 6.565], [1.53, 1.397, 0.08], [1.16, 2.667, 2.878], [10.563, 8.432, 1.889], [1.294, 4.421, 0.395], [9.864, 6.428, 9.92], [7.801, 4.69, 5.25], [9.148, 1.934, 7.429], [9.361, 0.14, 4.78], [5.915, 9.012, 6.373], [3.601, 6.119, 7.454], [2.463, 5.484, 5.119], [0.352, 8.882, 10.089], [8.191, 7.674, 4.662], [3.968, 0.708, 5.997], [0.701, 0.043, 7.304], [0.65, 2.471, 5.404], [6.165, 0.333, 3.893], [3.983, 2.653, 0.363], [0.018, 5.386, 3.147], [2.211, 7.281, 10.114], [2.283, 7.679, 2.562], [5.664, 9.276, 1.138], [5.042, 7.887, 9.395], [8.387, 9.984, 2.066], [7.719, 8.072, 9.623], [3.892, 4.969, 9.914], [8.89, 4.585, 8.363], [6.116, 10.293, 8.899], [1.163, 5.446, 8.206], [2.991, 0.051, 8.912], [8.997, 2.555, 3.109], [4.141, 3.423, 5.359], [10.648, 0.536, 2.404], [7.354, 6.919, 7.39], [5.345, 6.405, 5.022], [8.268, 9.808, 7.294], [4.826, 6.637, 1.618], [3.843, 2.746, 8.228], [6.089, 3.846, 2.545], [6.843, 5.442, 9.986], [2.231, 0.031, 3.938], [2.9, 9.7, 0.959], [9.218, 0.281, 10.157], [5.722, 4.254, 7.184], [0.053, 8.553, 4.458], [4.019, 1.522, 2.801], [0.389, 7.781, 7.325], [2.857, 8.478, 6.034], [8.141, 7.136, 1.561]], "Zn": [[1.849, 5.99, 3.272], [1.996, 8.846, 4.176], [2.65, 4.299, 8.197], [1.794, 6.694, 6.505], [7.864, 3.886, 10.379], [4.128, 8.351, 2.142], [4.992, 5.369, 2.985], [5.445, 4.003, 9.141], [7.595, 3.653, 3.678], [2.732, 10.263, 6.975], [0.042, 3.971, 1.846]]}}, "structure_relaxed_by_dft": {"cubic_cell_side_angstrom": 10.663, "positions_angstrom": {"Ga": [[4.133, 0.262, 4.187], [10.425, 1.726, 3.928], [5.255, 2.393, 1.749], [4.582, 8.131, 5.433], [3.724, 6.654, 9.204], [9.883, 9.703, 3.228], [4.843, 2.217, 6.637], [1.55, 8.31, 0.923], [0.252, 1.882, 7.034], [0.62, 7.138, 9.029], [6.678, 8.645, 8.062], [2.858, 1.845, 9.513], [3.055, 4.314, 0.761], [8.22, 6.249, 8.894], [7.243, 6.457, 5.592], [4.417, 5.103, 6.045], [6.564, 10.368, 2.221]], "In": [[10.63, 4.214, 9.447], [7.727, 3.491, 6.999], [2.098, 0.864, 1.979], [8.897, 1.365, 1.272], [9.379, 6.902, 3.202], [7.223, 10.527, 5.557], [7.725, 0.852, 8.649], [2.388, 3.38, 4.313], [0.55, 0.098, 9.432], [10.018, 9.239, 6.31], [6.356, 7.128, 0.462], [4.463, 9.796, 10.084], [9.082, 8.594, 0.371]], "O": [[6.686, 1.32, 1.242], [3.205, 4.58, 2.596], [6.9, 2.69, 9.197], [1.201, 2.646, 8.46], [4.4, 9.056, 3.868], [9.452, 3.265, 0.422], [6.623, 1.659, 6.538], [1.483, 1.404, 0.065], [1.155, 2.658, 2.852], [10.517, 8.368, 1.897], [1.289, 4.443, 0.4], [9.832, 6.4, 9.92], [7.818, 4.716, 5.209], [9.151, 1.951, 7.441], [9.341, 0.146, 4.777], [5.886, 8.973, 6.354], [3.606, 6.093, 7.418], [2.479, 5.435, 5.116], [0.338, 8.839, 10.067], [8.137, 7.726, 4.653], [3.966, 0.688, 5.996], [0.7, 0.044, 7.285], [0.683, 2.474, 5.383], [6.136, 0.342, 3.89], [3.938, 2.622, 0.364], [0.006, 5.355, 3.172], [2.222, 7.26, 10.09], [2.27, 7.643, 2.572], [5.648, 9.226, 1.127], [5.037, 7.89, 9.331], [8.35, 9.932, 2.075], [7.689, 8.042, 9.612], [3.887, 4.943, 9.865], [8.892, 4.59, 8.304], [6.079, 10.291, 8.881], [1.159, 5.443, 8.174], [2.96, 0.036, 8.889], [8.962, 2.535, 3.102], [4.174, 3.381, 5.299], [10.619, 0.515, 2.377], [7.307, 6.895, 7.377], [5.33, 6.378, 4.951], [8.234, 9.774, 7.294], [4.746, 6.588, 1.556], [3.865, 2.731, 8.192], [6.09, 3.881, 2.488], [6.809, 5.417, 9.954], [2.208, 0.04, 3.928], [2.885, 9.683, 0.967], [9.175, 0.257, 10.13], [5.732, 4.247, 7.128], [0.045, 8.5, 4.463], [3.99, 1.56, 2.814], [0.375, 7.768, 7.307], [2.827, 8.432, 6.018], [8.089, 7.074, 1.591]], "Zn": [[1.841, 5.949, 3.266], [1.978, 8.817, 4.175], [2.653, 4.285, 8.152], [1.757, 6.643, 6.484], [7.82, 3.873, 10.392], [4.104, 8.316, 2.129], [4.985, 5.397, 3.001], [5.436, 3.994, 9.086], [7.587, 3.678, 3.636], [2.713, 10.218, 6.953], [0.027, 3.968, 1.845]]}}, "run_times": ["melt and quench on the learned potential PET-MAD-S 1.6, 6 runs (97 to 99 atoms): 9,890 to 11,165 s each on 4 vCPUs (AMD EPYC).", "r²SCAN+rVV10 relaxation in VASP, 6 runs (97 to 99 atoms): 663 to 5,143 s each on 16 vCPUs (AMD EPYC, Intel Xeon).", "r²SCAN response to a field in VASP, 4 runs (97 to 99 atoms): 1,417 to 2,449 s each on 16 vCPUs (AMD EPYC, Intel Xeon).", "r²SCAN+rVV10 force constants in VASP, 4 runs (97 to 99 atoms): 1,407 to 1,922 s each on 16 vCPUs (AMD EPYC, Intel Xeon).", "r²SCAN+rVV10 elastic constants in VASP, 6 runs (97 to 99 atoms): 2,157 to 3,658 s each on 16 vCPUs (AMD EPYC, Intel Xeon).", "HSE06 levels in VASP, 4 runs (97 to 99 atoms): 223 to 379 s each on 16 vCPUs (Intel Xeon).", "r²SCAN optical spectrum in VASP, 4 runs (97 to 99 atoms): 1,354 to 1,909 s each on 16 vCPUs (AMD EPYC, Intel Xeon)."]}